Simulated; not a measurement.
{"formula": "Cr2Pd8Si", "space_group": "Immm", "property": "orbital make-up of the electronic states", "method": {"name": "r²SCAN, with Löwdin's projections of the states", "program": "our DFT code", "known_error": "In our tests on 61 crystals, our DFT code and VASP agreed within 0.05 eV on a centre and 1 point on a share nine times in ten, but another choice of orbitals often changes a share by 10 to 60% of itself, and typically moves a centre by 0.1 eV, or by 0.3 for an early metal's d and 0.7 for a metal's p."}, "notes": ["Our DFT code projects the states on free atoms' orbitals, made orthogonal by Löwdin's method, and our own script averages over energy, so counts and shares are approximate.", "A shell's centre is the mean energy of the middle 80% of its filled states, over all its element's atoms, and its marks are the means around their 10% and 90% points. Its count includes its share of the bonds, so a formally empty shell has one too.", "Energies are from the Fermi level, and states are counted down to −12 eV, or −17 for Cr 3d and Si 3p. A shell may have gaps between its marks, so its centre is a mean and needn't be a level. Weight in a distant band can pull a mark far out, and the centre too.", "Densities of states are of both spins, and are converged to about 5%, except beside narrow peaks and in dips. Those at the Fermi level are averaged over about 0.1 eV, so beside a steep edge they take in its tail.", "The rest of the states lies in shells that aren't named, such as most elements' outer s, or in no orbital, as between the atoms. Most metals' empty p shells aren't projected on, so their neighbours' counts and shares take in part of that weight.", "The remaining notes are on the crystal's structure and ground state.", "r²SCAN puts the magnetic metals Cr, Fe and Co too low in energy beside many of their compounds, so one that has been made can seem unstable, most of all where that element is among its competing phases.", "A non-collinear magnetic order, of which none was calculated, may be lower.", "r²SCAN can give a metal moments that are too large, or that the real one lacks, and can choose the wrong order."], "caution": "The crystal's structure or ground state is in some doubt; see the notes after the results.", "values": {"filled_shells": {"Cr 3d": {"electrons_per_atom": 4.8, "centre_eV": -1.67, "lower_mark_eV": -4.2, "upper_mark_eV": -0.2}, "Pd 4d": {"electrons_per_atom": 9.3, "centre_eV": -2.91, "lower_mark_eV": -4.9, "upper_mark_eV": -1.0}, "Si 3p": {"electrons_per_atom": 2.6, "centre_eV": -4.54, "lower_mark_eV": -6.0, "upper_mark_eV": -1.2}}, "states_at_the_fermi_level_per_eV_per_atom": 0.67, "mean_states_per_eV_per_atom_in_ranges_from_the_fermi_level": {"−1.5 to 0 eV": 1.21, "−0.3 to 0 eV": 1.04, "0 to 0.3 eV": 0.52, "0 to 1.5 eV": 0.4}, "shares_at_the_fermi_level_percent": {"Pd 4d": 43, "Cr 3d": 41, "Si 3p": 3, "the rest": 13}, "states_at_the_fermi_level_per_eV_per_atom_of_its_element": {"Cr 3d": 1.5, "Pd 4d": 0.4, "Si 3p": 0.2}}, "structure": {"cell": {"a": 4.426, "b": 5.638, "c": 13.232}, "sites": [["Cr", "4i", 0, 0, 0.1897], ["Pd", "4g", 0, 0.2479, 0], ["Pd", "4j", 0.5, 0, 0.3149], ["Pd", "8l", 0, 0.2607, 0.3657], ["Si", "2c", 0.5, 0.5, 0]], "relaxed_in": "r²SCAN", "starting_structure": "a calculated one from the Alexandria database"}, "ground_state": {"method": "r²SCAN", "program": "our DFT code", "energy_above_hull_meV_per_atom": 67, "magnetic_order": "antiferromagnetic"}, "notes_on_the_results": {"notes": ["Within 1.5 eV of the Fermi level the density of states, per eV and atom and averaged over about 0.1 eV, is highest (1.75) at the lower end of that range. Within 1.5 eV of the Fermi level it is lowest (0.31) at +1.10 eV.", "The remaining notes are on the crystal's structure and ground state.", "In its magnetic order, a distortion strains the crystal by up to 0.5% and shifts atoms by up to 0.02 Å, which is averaged out in the structure that is given."]}, "run_times": {"this_property": ["Our DFT code, r²SCAN single point with density of states (22 atoms, 245 k-points, 1,352-point k-mesh for the density of states, spin-polarised): 5.3 min on 16 vCPUs (Intel Xeon)."]}}